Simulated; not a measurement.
{"formula": "Np(SO4)2", "space_group": "C2/m", "property": "relaxed structure and formation energy", "method": {"name": "r²SCAN+U (U = 1 eV on Np)", "program": "dft", "known_error": "On 18 oxides and halides of Np and Pu in our tests, each left out of the fit of its elements' energies, it missed measured formation enthalpies by 0.04 eV per atom on average, but, partly against estimated enthalpies, it put some halides 0.05 to 0.27 too low."}, "notes": ["The values with spin–orbit coupling rest on a further run, with no atom moved and the spins started along c. All the others leave it out.", "The hull is built from a list of measured and predicted phases of these elements, in the same method. Most of those were relaxed by a learned potential and then loosely by DFT, which in a few left the potential's cell as it was.", "The energies of the metals with a U, and of O₂, F₂ and Cl₂, each have a shift that is fitted to measured formation enthalpies.", "A label such as O1 counts that element's sites, in the structure's order.", "The formation energy is relative to Np's fitted energy, orthorhombic S₈ and O₂'s fitted energy.", "Our list of phases has no other structure of this formula, so none was compared.", "The moments on neptunium are the spins alone, without the orbital moment, which opposes the spin and is usually as large or larger. The real moments on neptunium, and their order, may be quite different, or they may vanish.", "Neptunium has no stable isotope, so this crystal is radioactive.", "The formation energy isn't corrected for spin–orbit coupling.", "In our tests on NpO₂ and PuO₂, the gap in r²SCAN+U was 0.9 to 1.4 eV too narrow (against the measured gaps in McCleskey et al., J. Appl. Phys. 113, 013515, 2013).", "r²SCAN+U can choose the wrong magnetic order, or give one to a crystal that really has none."], "caution": "Some of these results are doubtful; see the notes after them.", "values": {"formation_energy_eV_per_atom": -2.032, "energy_above_hull_meV_per_atom": 0, "band_gap_eV": 1.84, "gap_is_direct": true, "least_direct_gap_eV": 1.84, "density_g_per_cm3": 5.49, "volume_Å3_per_atom": 11.81, "magnetic_order": "ferromagnetic", "kind_of_order_is_decided_in_this_method": false, "net_moment_μB_per_formula_unit": 3.0, "band_gap_with_spin_orbit_eV": 1.88, "dimensions_of_bonding": 3, "is_polar": false, "nearest_neighbours_Å": {"S–O": 1.46, "Np–O": 2.3}, "neighbours": {"Np": "10 O (2 at 2.30, 4 at 2.37 and 4 at 2.92 Å)", "S": "4 O (1 at 1.46, 1 at 1.48 and 2 at 1.49 Å)", "O1": "1 S at 1.48 Å and 1 Np at 2.30 Å", "O2": "1 S at 1.46 Å and 2 Np at 2.92 Å", "O3": "1 S at 1.49 Å and 1 Np at 2.37 Å"}, "shortest_distances_of_other_pairs_Å": {"Np–S": 3.0}, "lowest_mixture_of_other_formulas": [{"formula": "NpO(SO4)", "space_group": "C2/c", "share_of_atoms": 0.636, "formation_energy_eV_per_atom": -2.426, "structure_is_by_analogy": true}, {"formula": "SO3", "space_group": "P2_1/c", "share_of_atoms": 0.364, "formation_energy_eV_per_atom": -1.228, "structure_is_from": "the Materials Project"}], "energy_above_that_mixture_meV_per_atom": -41}, "structure": {"cell": {"a": 9.559, "b": 5.155, "c": 5.611, "beta": 110.03}, "sites": [["Np", "2a", 0, 0, 0], ["S", "4i", 0.2023, 0, 0.6919], ["O", "4i", 0.1612, 0, 0.4124], ["O", "4i", 0.3646, 0, 0.8072], ["O", "8j", 0.1327, 0.2249, 0.7755]], "relaxed_in": "r²SCAN+U (U = 1 eV on Np)", "before_relaxation": {"source": "a calculated one from the Open Quantum Materials Database", "space_group": "C2/m", "cell": {"a": 9.479, "b": 5.098, "c": 5.6, "beta": 109.75}, "sites": [["Np", "2a", 0, 0, 0], ["S", "4i", 0.204, 0, 0.69], ["O", "4i", 0.1642, 0, 0.4104], ["O", "4i", 0.3684, 0, 0.8067], ["O", "8j", 0.1333, 0.2291, 0.773]]}}, "notes_on_the_results": {"notes": ["DFT reaches this structure both by itself and after a learned potential has taken the relaxation's first steps. No distortion of lower symmetry was looked for, except any that an order of spins or orbitals brings, so the crystal may be unstable against one.", "The lowest orders that were compared lie within 1 meV per magnetic atom of each other, so in this method the crystal would order only below about 10 K, if at all, unless other pairs of spins couple more strongly.", "Through its 10 O, Np shares edges with 2 Np and 2 S, and corners with 6 S. Through its 4 O, S shares an edge with 1 Np, and corners with 3 Np.", "The magnetic order is undecided, since the lowest states are too close to rank with confidence.", "The gap depends on the order: in r²SCAN+U and on the same k-points, another state, with opposed spins and no net moment, has a gap that is 0.22 eV wider.", "Occupations of the f shells' natural orbitals, out of 1 for each spin, with U = 1 eV on Np: Np, majority 1.00 × 3, 0.18, 0.11, 0.06, 0.04 and minority 0.12, 0.09, 0.04 × 2, 0.02, 0.01 × 2. These 5f orbitals are found without spin–orbit coupling, which would mix them, so the real states are combinations of them.", "The electrons with a U may settle in several states, and this is the lowest that a search found in this cell.", "The band gap is direct, at the zone-boundary point k = (0.5, 0.5, 0). Both edges of the gap belong to the majority spin. The conduction bands are as low at the zone-boundary point k = (1, 0, 0), to within 0.01 eV. Here k is in the reciprocal axes of the conventional cell."]}, "run_times": {"relaxation_and_ground_state": ["The learned potential PET-OMat, first guess at the structure, which DFT may not use (11 atoms): 10 s on 4 vCPUs (Intel Xeon).", "r²SCAN+U single point, 15 runs: from 18 s (11 atoms, 48 k-points, spin-polarised, light settings) to 5.8 min (11 atoms, 60 k-points, spin-polarised) on 4 vCPUs (Intel Xeon), summing to 17 min.", "r²SCAN+U single point, 3 runs (spin-polarised): from 39 s (11 atoms, 294 k-points) to 60 s (22 atoms, 192 k-points) on 16 vCPUs (Intel Xeon), summing to 2.4 min.", "r²SCAN+U search for the lowest filling of the orbitals, 3 runs (11 atoms, spin-polarised, light settings): from 23 s (3×3×3 k-mesh) to 74 s (18 k-points) on 4 vCPUs (Intel Xeon), summing to 2.2 min.", "r²SCAN+U relaxation, 3 runs (11 atoms, spin-polarised): from 24 s (72 k-points, 2 steps) to 2.8 min (60 k-points, 19 steps) on 16 vCPUs (Intel Xeon), summing to 3.9 min.", "r²SCAN+U single point with band energies, 3 runs (11 atoms, 384 k-points, spin-polarised): from 30 s (bands at 42 k-points) to 43 s (bands at 150 k-points) on 16 vCPUs (Intel Xeon), summing to 1.9 min.", "r²SCAN+U single point with band energies (11 atoms, 48 k-points, bands at 17 k-points, spin-polarised): 43 s on 4 vCPUs (Intel Xeon).", "r²SCAN+U+SOC single point with band energies (11 atoms, 48 k-points, bands at 17 k-points): 53 s on 16 vCPUs (Intel Xeon).", "Together these used 3.7 vCPU-hours."]}}